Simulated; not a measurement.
{"material": "amorphous Al₀.₇Zr₀.₃O₁.₆₅ on GaN", "family": "amorphous insulators on GaN and silicon carbide", "design": {"channel": "GaN", "host": "Al", "guest": "Zr", "share": 0.3, "nitrogen": 0}, "what": "one periodic stack of amorphous Al₀.₇Zr₀.₃O₁.₆₅ and GaN(0001), with two interfaces", "formula": "Al32Ga120Zr14H18N120O85", "method": "Quenched from the melt with the learned potential PET-MAD, and partly relaxed in r²SCAN with the channel's inner planes held. The barriers use this stack's line-up, HSE06 edges for the channel, and dielectric-dependent PBE0 edges for the vibrating glass. The channel is two mirrored halves, whose backs are capped with hydrogen and face each other across a gap.", "check_against_measurements": {"summary": "Barriers for holes were compared with 18 photoemission values from three groups, mostly of simple oxides on GaN. A change of insulator within one group's values was 0.63 eV off, against 1.03 eV for predicting no change, but among the metal oxides alone it was hardly better than predicting no change. Barriers for electrons failed the same check (1.6 eV off, no better than no change), and oxynitrides, the interface's own dipole and the other properties are unchecked.", "properties": {"barrier for holes": {"bar": "missed, with an error in a change of 0.63 eV, where 0.5 was allowed and predicting no change gives 1.03", "least_change_taken_as_resolved": "0.65 eV"}}, "failed": {"barrier for electrons": "an error in a change of 1.63 eV, against a bar of 0.50 and 1.60 for predicting no change"}}, "caveats": ["The hybrid's gaps of these glasses can miss those of real films by about 2 eV either way. Silica's is 9.9 eV against a measured 8.9 (Afanas'ev and Stesmans, 2000), and MgO's barriers on GaN are 2.3 eV for holes and 0.1 for electrons, against a measured 1.2 and 2.8 (Supardan and colleagues, 2019)."], "caution": "Some of these results are doubtful; see the notes after them.", "against_photoemission": "This very pair wasn't compared. In the check's Al₂O₃ on GaN, the insulator's conduction edge over the channel's valence edge is 0.13 eV above the median of 3 series of measurements (whose values span 0.8 eV), and the barrier for holes is within 0.1 eV of the median of 2 series of measurements (whose values span 0.8 eV). This design may miss by another amount.", "quench_ps": 13.8, "barriers_ev": {"electrons": 2.619, "holes": 1.095}, "r2scan_gap_at_one_k_point_ev": 2.008, "largest_force_left_ev_angstrom": 0.054, "structure_from_learned_potential": {"lattice_angstrom": [[9.567, 5.524, 0.0], [-9.567, 5.524, 0.0], [0.0, 0.0, 45.71]], "sites_fractional": [["Ga", 0.0053, 0.5059, 0.6165], ["Ga", 0.1638, 0.8333, 0.6127], ["Ga", 0.0022, 0.0005, 0.6099], ["Ga", 0.1722, 0.3351, 0.6127], ["Ga", 0.338, 0.6742, 0.6147], ["Ga", 0.3373, 0.1658, 0.6154], ["Ga", 0.505, 0.4999, 0.6154], ["Ga", 0.6663, 0.8325, 0.6155], ["Ga", 0.509, 0.003, 0.6118], ["Ga", 0.6784, 0.3329, 0.6169], ["Ga", 0.8384, 0.6698, 0.6128], ["Ga", 0.8388, 0.1684, 0.6116], ["N", 0.1694, 0.6686, 0.5998], ["N", 0.3363, 0.9999, 0.6011], ["N", 0.1733, 0.1683, 0.5988], ["N", 0.3393, 0.5047, 0.6014], ["N", 0.5044, 0.8334, 0.5991], ["N", 0.5071, 0.3329, 0.6019], ["N", 0.668, 0.6662, 0.6006], ["N", 0.8316, 0.9967, 0.5992], ["N", 0.6735, 0.1703, 0.5982], ["N", 0.8388, 0.503, 0.6009], ["N", 0.0012, 0.8343, 0.5978], ["N", 0.0065, 0.3398, 0.6004], ["Ga", 0.1667, 0.6662, 0.5574], ["Ga", 0.3336, 0.0003, 0.5574], ["Ga", 0.1684, 0.1673, 0.5565], ["Ga", 0.3348, 0.5014, 0.5577], ["Ga", 0.5007, 0.8328, 0.5569], ["Ga", 0.5016, 0.3333, 0.5583], ["Ga", 0.6664, 0.6667, 0.5575], ["Ga", 0.8317, 0.9987, 0.5566], ["Ga", 0.6675, 0.1679, 0.5565], ["Ga", 0.834, 0.4996, 0.5578], ["Ga", 0.9999, 0.8328, 0.5558], ["Ga", 0.001, 0.3352, 0.5573], ["N", 0.0, 0.5, 0.543], ["N", 0.1667, 0.8333, 0.543], ["N", 0.0, 0.0, 0.543], ["N", 0.1667, 0.3333, 0.543], ["N", 0.3333, 0.6667, 0.543], ["N", 0.3333, 0.1667, 0.543], ["N", 0.5, 0.5, 0.543], ["N", 0.6667, 0.8333, 0.543], ["N", 0.5, 0.0, 0.543], ["N", 0.6667, 0.3333, 0.543], ["N", 0.8333, 0.6667, 0.543], ["N", 0.8333, 0.1667, 0.543], ["Ga", 0.0, 0.5, 0.5002], ["Ga", 0.1667, 0.8333, 0.5002], ["Ga", 0.0, 0.0, 0.5002], ["Ga", 0.1667, 0.3333, 0.5002], ["Ga", 0.3333, 0.6667, 0.5002], ["Ga", 0.3333, 0.1667, 0.5002], ["Ga", 0.5, 0.5, 0.5002], ["Ga", 0.6667, 0.8333, 0.5002], ["Ga", 0.5, 0.0, 0.5002], ["Ga", 0.6667, 0.3333, 0.5002], ["Ga", 0.8333, 0.6667, 0.5002], ["Ga", 0.8333, 0.1667, 0.5002], ["N", 0.1667, 0.6667, 0.4862], ["N", 0.3333, 1.0, 0.4862], ["N", 0.1667, 0.1667, 0.4862], ["N", 0.3333, 0.5, 0.4862], ["N", 0.5, 0.8333, 0.4862], ["N", 0.5, 0.3333, 0.4862], ["N", 0.6667, 0.6667, 0.4862], ["N", 0.8333, 1.0, 0.4862], ["N", 0.6667, 0.1667, 0.4862], ["N", 0.8333, 0.5, 0.4862], ["N", 0.0, 0.8333, 0.4862], ["N", 1.0, 0.3333, 0.4862], ["Ga", 0.1667, 0.6667, 0.4434], ["Ga", 0.3333, 1.0, 0.4434], ["Ga", 0.1667, 0.1667, 0.4434], ["Ga", 0.3333, 0.5, 0.4434], ["Ga", 0.5, 0.8333, 0.4434], ["Ga", 0.5, 0.3333, 0.4434], ["Ga", 0.6667, 0.6667, 0.4434], ["Ga", 0.8333, 1.0, 0.4434], ["Ga", 0.6667, 0.1667, 0.4434], ["Ga", 0.8333, 0.5, 0.4434], ["Ga", 0.0, 0.8333, 0.4434], ["Ga", 1.0, 0.3333, 0.4434], ["N", 0.0, 0.5, 0.4294], ["N", 0.1667, 0.8333, 0.4294], ["N", 0.0, 0.0, 0.4294], ["N", 0.1667, 0.3333, 0.4294], ["N", 0.3333, 0.6667, 0.4294], ["N", 0.3333, 0.1667, 0.4294], ["N", 0.5, 0.5, 0.4294], ["N", 0.6667, 0.8333, 0.4294], ["N", 0.5, 0.0, 0.4294], ["N", 0.6667, 0.3333, 0.4294], ["N", 0.8333, 0.6667, 0.4294], ["N", 0.8333, 0.1667, 0.4294], ["Ga", 0.0, 0.5, 0.3865], ["Ga", 0.1667, 0.8333, 0.3865], ["Ga", 0.0, 0.0, 0.3865], ["Ga", 0.1667, 0.3333, 0.3865], ["Ga", 0.3333, 0.6667, 0.3865], ["Ga", 0.3333, 0.1667, 0.3865], ["Ga", 0.5, 0.5, 0.3865], ["Ga", 0.6667, 0.8333, 0.3865], ["Ga", 0.5, 0.0, 0.3865], ["Ga", 0.6667, 0.3333, 0.3865], ["Ga", 0.8333, 0.6667, 0.3865], ["Ga", 0.8333, 0.1667, 0.3865], ["N", 0.1667, 0.6667, 0.3725], ["N", 0.3333, 1.0, 0.3725], ["N", 0.1667, 0.1667, 0.3725], ["N", 0.3333, 0.5, 0.3725], ["N", 0.5, 0.8333, 0.3725], ["N", 0.5, 0.3333, 0.3725], ["N", 0.6667, 0.6667, 0.3725], ["N", 0.8333, 1.0, 0.3725], ["N", 0.6667, 0.1667, 0.3725], ["N", 0.8333, 0.5, 0.3725], ["N", 0.0, 0.8333, 0.3725], ["N", 1.0, 0.3333, 0.3725], ["H", 0.3333, 1.0, 0.3502], ["H", 0.1667, 0.1667, 0.3502], ["H", 0.3333, 0.5, 0.3502], ["H", 0.5, 0.8333, 0.3502], ["H", 0.6667, 0.6667, 0.3502], ["H", 0.6667, 0.1667, 0.3502], ["H", 0.8333, 0.5, 0.3502], ["H", 0.0, 0.8333, 0.3502], ["H", 1.0, 0.3333, 0.3502], ["Ga", 0.9947, 0.4965, 0.9997], ["Ga", 0.1699, 0.8324, 0.9985], ["Ga", 0.0005, 0.0004, 0.9977], ["Ga", 0.1683, 0.3307, 0.0013], ["Ga", 0.3232, 0.6596, 0.0016], ["Ga", 0.3355, 0.1677, 0.0018], ["Ga", 0.4999, 0.5037, 1.0], ["Ga", 0.6568, 0.8273, 1.0], ["Ga", 0.4979, 0.997, 0.0023], ["Ga", 0.6657, 0.3363, 0.9985], ["Ga", 0.8361, 0.6774, 0.9968], ["Ga", 0.8335, 0.1651, 0.0076], ["N", 0.1587, 0.6619, 0.0145], ["N", 0.3335, 0.0005, 0.0146], ["N", 0.1658, 0.1632, 0.0142], ["N", 0.3322, 0.4977, 0.0156], ["N", 0.4934, 0.8285, 0.0145], ["N", 0.5027, 0.3376, 0.0142], ["N", 0.6673, 0.668, 0.0135], ["N", 0.8268, 0.9941, 0.0139], ["N", 0.6675, 0.1698, 0.0144], ["N", 0.8306, 0.5047, 0.0118], ["N", 0.0044, 0.8364, 0.013], ["N", 0.0011, 0.3318, 0.0149], ["Ga", 0.1657, 0.6666, 0.0568], ["Ga", 0.3323, 0.9995, 0.0571], ["Ga", 0.1662, 0.1656, 0.0568], ["Ga", 0.3339, 0.4997, 0.0574], ["Ga", 0.4994, 0.8322, 0.0572], ["Ga", 0.5008, 0.3345, 0.0568], ["Ga", 0.6673, 0.6663, 0.0564], ["Ga", 0.8329, 0.9972, 0.0573], ["Ga", 0.6656, 0.1677, 0.0577], ["Ga", 0.8329, 0.5015, 0.0556], ["Ga", 0.001, 0.8336, 0.0557], ["Ga", 0.0022, 0.3352, 0.0579], ["N", 0.0, 0.5, 0.0708], ["N", 0.1667, 0.8333, 0.0708], ["N", 0.0, 0.0, 0.0708], ["N", 0.1667, 0.3333, 0.0708], ["N", 0.3333, 0.6667, 0.0708], ["N", 0.3333, 0.1667, 0.0708], ["N", 0.5, 0.5, 0.0708], ["N", 0.6667, 0.8333, 0.0708], ["N", 0.5, 0.0, 0.0708], ["N", 0.6667, 0.3333, 0.0708], ["N", 0.8333, 0.6667, 0.0708], ["N", 0.8333, 0.1667, 0.0708], ["Ga", 0.0, 0.5, 0.1136], ["Ga", 0.1667, 0.8333, 0.1136], ["Ga", 0.0, 0.0, 0.1136], ["Ga", 0.1667, 0.3333, 0.1136], ["Ga", 0.3333, 0.6667, 0.1136], ["Ga", 0.3333, 0.1667, 0.1136], ["Ga", 0.5, 0.5, 0.1136], ["Ga", 0.6667, 0.8333, 0.1136], ["Ga", 0.5, 0.0, 0.1136], ["Ga", 0.6667, 0.3333, 0.1136], ["Ga", 0.8333, 0.6667, 0.1136], ["Ga", 0.8333, 0.1667, 0.1136], ["N", 0.1667, 0.6667, 0.1276], ["N", 0.3333, 1.0, 0.1276], ["N", 0.1667, 0.1667, 0.1276], ["N", 0.3333, 0.5, 0.1276], ["N", 0.5, 0.8333, 0.1276], ["N", 0.5, 0.3333, 0.1276], ["N", 0.6667, 0.6667, 0.1276], ["N", 0.8333, 1.0, 0.1276], ["N", 0.6667, 0.1667, 0.1276], ["N", 0.8333, 0.5, 0.1276], ["N", 0.0, 0.8333, 0.1276], ["N", 1.0, 0.3333, 0.1276], ["Ga", 0.1667, 0.6667, 0.1705], ["Ga", 0.3333, 1.0, 0.1705], ["Ga", 0.1667, 0.1667, 0.1705], ["Ga", 0.3333, 0.5, 0.1705], ["Ga", 0.5, 0.8333, 0.1705], ["Ga", 0.5, 0.3333, 0.1705], ["Ga", 0.6667, 0.6667, 0.1705], ["Ga", 0.8333, 1.0, 0.1705], ["Ga", 0.6667, 0.1667, 0.1705], ["Ga", 0.8333, 0.5, 0.1705], ["Ga", 0.0, 0.8333, 0.1705], ["Ga", 1.0, 0.3333, 0.1705], ["N", 0.0, 0.5, 0.1845], ["N", 0.1667, 0.8333, 0.1845], ["N", 0.0, 0.0, 0.1845], ["N", 0.1667, 0.3333, 0.1845], ["N", 0.3333, 0.6667, 0.1845], ["N", 0.3333, 0.1667, 0.1845], ["N", 0.5, 0.5, 0.1845], ["N", 0.6667, 0.8333, 0.1845], ["N", 0.5, 0.0, 0.1845], ["N", 0.6667, 0.3333, 0.1845], ["N", 0.8333, 0.6667, 0.1845], ["N", 0.8333, 0.1667, 0.1845], ["Ga", 0.0, 0.5, 0.2273], ["Ga", 0.1667, 0.8333, 0.2273], ["Ga", 0.0, 0.0, 0.2273], ["Ga", 0.1667, 0.3333, 0.2273], ["Ga", 0.3333, 0.6667, 0.2273], ["Ga", 0.3333, 0.1667, 0.2273], ["Ga", 0.5, 0.5, 0.2273], ["Ga", 0.6667, 0.8333, 0.2273], ["Ga", 0.5, 0.0, 0.2273], ["Ga", 0.6667, 0.3333, 0.2273], ["Ga", 0.8333, 0.6667, 0.2273], ["Ga", 0.8333, 0.1667, 0.2273], ["N", 0.1667, 0.6667, 0.2413], ["N", 0.3333, 1.0, 0.2413], ["N", 0.1667, 0.1667, 0.2413], ["N", 0.3333, 0.5, 0.2413], ["N", 0.5, 0.8333, 0.2413], ["N", 0.5, 0.3333, 0.2413], ["N", 0.6667, 0.6667, 0.2413], ["N", 0.8333, 1.0, 0.2413], ["N", 0.6667, 0.1667, 0.2413], ["N", 0.8333, 0.5, 0.2413], ["N", 0.0, 0.8333, 0.2413], ["N", 1.0, 0.3333, 0.2413], ["H", 0.3333, 1.0, 0.2636], ["H", 0.1667, 0.1667, 0.2636], ["H", 0.3333, 0.5, 0.2636], ["H", 0.5, 0.8333, 0.2636], ["H", 0.6667, 0.6667, 0.2636], ["H", 0.6667, 0.1667, 0.2636], ["H", 0.8333, 0.5, 0.2636], ["H", 0.0, 0.8333, 0.2636], ["H", 1.0, 0.3333, 0.2636], ["O", 0.7036, 0.2875, 0.8125], ["Al", 0.1991, 0.7308, 0.6715], ["Al", 0.4936, 0.585, 0.7525], ["O", 0.3418, 0.7224, 0.6536], ["Al", 0.2902, 0.6725, 0.7304], ["Al", 0.6032, 0.9693, 0.9338], ["O", 0.0551, 0.3909, 0.715], ["O", 0.2944, 0.7409, 0.767], ["O", 0.0376, 0.0957, 0.8046], ["Al", 0.3417, 0.3385, 0.9468], ["Zr", 0.2353, 0.2095, 0.8252], ["O", 0.4059, 0.9837, 0.7963], ["O", 0.8437, 0.7359, 0.9586], ["O", 0.7322, 0.318, 0.6539], ["O", 0.651, 0.3091, 0.9576], ["O", 0.008, 0.1455, 0.7028], ["O", 0.0924, 0.863, 0.9131], ["O", 0.4999, 0.4855, 0.6573], ["O", 0.4783, 0.5082, 0.9593], ["Al", 0.1071, 0.6518, 0.8484], ["Al", 0.4928, 0.1484, 0.9444], ["O", 0.2826, 0.111, 0.8601], ["Al", 0.6331, 0.7728, 0.8099], ["Al", 0.0017, 0.8664, 0.6714], ["O", 0.4574, 0.8135, 0.9206], ["O", 0.8021, 0.2549, 0.702], ["O", 0.0392, 0.481, 0.7818], ["O", 0.6831, 0.3344, 0.8833], ["Zr", 0.7085, 0.1174, 0.8286], ["O", 0.5998, 0.9181, 0.8106], ["Zr", 0.1721, 0.0634, 0.8974], ["O", 0.7951, 0.49, 0.7779], ["O", 0.2289, 0.8062, 0.8683], ["O", 0.8372, 0.8216, 0.9077], ["Al", 0.6167, 0.5918, 0.8499], ["O", 0.272, 0.3801, 0.8558], ["Al", 0.0442, 0.2533, 0.7897], ["O", 0.5113, 0.0648, 0.8534], ["O", 0.6314, 0.8131, 0.9583], ["O", 0.9716, 0.4421, 0.9611], ["Al", 0.3275, 0.056, 0.6868], ["O", 0.6373, 0.7948, 0.6565], ["O", 0.866, 0.1626, 0.652], ["Zr", 0.793, 0.6318, 0.7521], ["Al", 0.9174, 0.7311, 0.9239], ["O", 0.2118, 0.8307, 0.9602], ["O", 0.7001, 0.7866, 0.8476], ["Al", 0.6052, 0.3802, 0.7942], ["O", 0.2295, 0.6148, 0.8276], ["O", 0.3173, 0.5293, 0.7428], ["O", 0.6467, 0.003, 0.6971], ["O", 0.8197, 0.2613, 0.7541], ["O", 0.4881, 0.6046, 0.8227], ["O", 0.7839, 0.7725, 0.7948], ["O", 0.3289, 0.5137, 0.9166], ["Zr", 0.052, 0.0154, 0.7328], ["Al", 0.3626, 0.1147, 0.7787], ["O", 0.37, 0.1984, 0.9615], ["Al", 0.3063, 0.508, 0.8276], ["O", 0.5449, 0.7521, 0.7701], ["O", 0.0421, 0.5481, 0.6567], ["O", 0.5341, 0.5277, 0.8826], ["O", 0.2328, 0.0866, 0.7525], ["Al", 0.774, 0.4728, 0.8552], ["Al", 0.9207, 0.2117, 0.729], ["O", 0.8457, 0.698, 0.6532], ["O", 0.0785, 0.2395, 0.7527], ["O", 0.8438, 0.0208, 0.7431], ["Al", 0.5468, 0.1552, 0.8861], ["Zr", 0.1308, 0.4593, 0.9347], ["O", 0.2125, 0.0211, 0.8077], ["O", 0.5797, 0.5059, 0.7687], ["O", 0.1863, 0.3284, 0.9611], ["Al", 0.0133, 0.1565, 0.6656], ["O", 0.8701, 0.559, 0.9199], ["Al", 0.7134, 0.1562, 0.6692], ["O", 0.3094, 0.3358, 0.7062], ["Al", 0.8869, 0.1378, 0.8972], ["Al", 0.842, 0.8082, 0.8688], ["O", 0.1767, 0.3043, 0.653], ["Al", 0.364, 0.4244, 0.8888], ["Zr", 0.6215, 0.1723, 0.733], ["O", 0.6316, 0.6693, 0.7246], ["O", 0.9463, 0.5082, 0.8528], ["Zr", 0.656, 0.8834, 0.73], ["O", 0.5152, 0.015, 0.9625], ["O", 0.0024, 0.0037, 0.6503], ["O", 0.8687, 0.8311, 0.6994], ["O", 0.3882, 0.0694, 0.9109], ["O", 0.7896, 0.1192, 0.8659], ["O", 0.03, 0.1128, 0.8921], ["O", 0.1442, 0.9817, 0.6971], ["Al", 0.4507, 0.6581, 0.9404], ["O", 0.8939, 0.2324, 0.8064], ["O", 0.2139, 0.3664, 0.8034], ["Zr", 0.3091, 0.9567, 0.8367], ["O", 0.1103, 0.7517, 0.8149], ["O", 0.3374, 0.903, 0.6844], ["O", 0.4867, 0.1625, 0.7044], ["O", 0.8329, 0.5501, 0.7156], ["O", 0.7767, 0.0164, 0.9249], ["O", 0.149, 0.6521, 0.7075], ["Zr", 0.8026, 0.3671, 0.9237], ["Al", 0.817, 0.8905, 0.9417], ["O", 0.7965, 0.6346, 0.8668], ["O", 0.5641, 0.9839, 0.7513], ["Zr", 0.9435, 0.4708, 0.6957], ["O", 0.5634, 0.0162, 0.6499], ["O", 0.3113, 0.2723, 0.911], ["O", 0.1193, 0.8181, 0.6525], ["O", 0.4103, 0.2639, 0.8041], ["O", 0.5397, 0.232, 0.7648], ["O", 0.3032, 0.627, 0.9624], ["O", 0.6449, 0.4686, 0.8296], ["O", 0.3392, 0.176, 0.6568], ["Zr", 0.9906, 0.8862, 0.8057], ["Al", 0.8583, 0.3647, 0.7867], ["O", 0.9712, 0.0132, 0.9597], ["Al", 0.4706, 0.8759, 0.7808], ["Al", 0.1963, 0.3659, 0.7264], ["Al", 0.341, 0.3329, 0.67], ["O", 0.1473, 0.6167, 0.9118], ["O", 0.9514, 0.3102, 0.9123], ["Zr", 0.2593, 0.8145, 0.9194], ["Zr", 0.6877, 0.6748, 0.6788], ["Al", 0.1594, 0.6443, 0.7929], ["O", 0.9759, 0.8297, 0.7583], ["Al", 0.481, 0.8722, 0.6768], ["O", 0.0005, 0.9033, 0.8498], ["O", 0.6317, 0.1369, 0.9177], ["O", 0.4463, 0.7615, 0.7099]]}, "structure_after_r2scan": {"lattice_angstrom": [[9.567, 5.524, 0.0], [-9.567, 5.524, 0.0], [0.0, 0.0, 45.71]], "sites_fractional": [["Ga", 0.0037, 0.5052, 0.6166], ["Ga", 0.1621, 0.8325, 0.6127], ["Ga", 0.001, 0.0001, 0.61], ["Ga", 0.1707, 0.3346, 0.6127], ["Ga", 0.3364, 0.674, 0.6147], ["Ga", 0.3358, 0.1654, 0.6154], ["Ga", 0.5036, 0.4994, 0.6155], ["Ga", 0.6648, 0.8317, 0.6154], ["Ga", 0.5077, 0.0022, 0.6118], ["Ga", 0.6767, 0.3319, 0.6166], ["Ga", 0.8364, 0.6691, 0.6129], ["Ga", 0.8371, 0.1675, 0.6118], ["N", 0.1677, 0.6681, 0.5998], ["N", 0.335, 0.9994, 0.6011], ["N", 0.172, 0.168, 0.5988], ["N", 0.3379, 0.5044, 0.6015], ["N", 0.5031, 0.8328, 0.599], ["N", 0.5055, 0.3325, 0.6018], ["N", 0.6665, 0.6656, 0.6004], ["N", 0.8306, 0.9964, 0.5991], ["N", 0.6725, 0.1692, 0.5981], ["N", 0.8377, 0.5027, 0.6009], ["N", 0.9996, 0.8338, 0.5978], ["N", 0.0051, 0.3392, 0.6005], ["Ga", 0.1665, 0.6662, 0.5574], ["Ga", 0.3335, 0.0003, 0.5575], ["Ga", 0.1683, 0.1673, 0.5566], ["Ga", 0.3347, 0.5014, 0.5578], ["Ga", 0.5007, 0.8329, 0.557], ["Ga", 0.5015, 0.3333, 0.5583], ["Ga", 0.6663, 0.6666, 0.5576], ["Ga", 0.8315, 0.9987, 0.5567], ["Ga", 0.6675, 0.1678, 0.5565], ["Ga", 0.834, 0.4998, 0.5579], ["Ga", 0.9997, 0.8328, 0.556], ["Ga", 0.0009, 0.3352, 0.5574], ["N", 0.0, 0.5, 0.543], ["N", 0.1667, 0.8333, 0.543], ["N", 0.0, 0.0, 0.543], ["N", 0.1667, 0.3333, 0.543], ["N", 0.3333, 0.6667, 0.543], ["N", 0.3333, 0.1667, 0.543], ["N", 0.5, 0.5, 0.543], ["N", 0.6667, 0.8333, 0.543], ["N", 0.5, 0.0, 0.543], ["N", 0.6667, 0.3333, 0.543], ["N", 0.8333, 0.6667, 0.543], ["N", 0.8333, 0.1667, 0.543], ["Ga", 0.0, 0.5, 0.5002], ["Ga", 0.1667, 0.8333, 0.5002], ["Ga", 0.0, 0.0, 0.5002], ["Ga", 0.1667, 0.3333, 0.5002], ["Ga", 0.3333, 0.6667, 0.5002], ["Ga", 0.3333, 0.1667, 0.5002], ["Ga", 0.5, 0.5, 0.5002], ["Ga", 0.6667, 0.8333, 0.5002], ["Ga", 0.5, 0.0, 0.5002], ["Ga", 0.6667, 0.3333, 0.5002], ["Ga", 0.8333, 0.6667, 0.5002], ["Ga", 0.8333, 0.1667, 0.5002], ["N", 0.1667, 0.6667, 0.4862], ["N", 0.3333, 1.0, 0.4862], ["N", 0.1667, 0.1667, 0.4862], ["N", 0.3333, 0.5, 0.4862], ["N", 0.5, 0.8333, 0.4862], ["N", 0.5, 0.3333, 0.4862], ["N", 0.6667, 0.6667, 0.4862], ["N", 0.8333, 1.0, 0.4862], ["N", 0.6667, 0.1667, 0.4862], ["N", 0.8333, 0.5, 0.4862], ["N", 0.0, 0.8333, 0.4862], ["N", 1.0, 0.3333, 0.4862], ["Ga", 0.1667, 0.6667, 0.4434], ["Ga", 0.3333, 1.0, 0.4434], ["Ga", 0.1667, 0.1667, 0.4434], ["Ga", 0.3333, 0.5, 0.4434], ["Ga", 0.5, 0.8333, 0.4434], ["Ga", 0.5, 0.3333, 0.4434], ["Ga", 0.6667, 0.6667, 0.4434], ["Ga", 0.8333, 1.0, 0.4434], ["Ga", 0.6667, 0.1667, 0.4434], ["Ga", 0.8333, 0.5, 0.4434], ["Ga", 0.0, 0.8333, 0.4434], ["Ga", 1.0, 0.3333, 0.4434], ["N", 0.0, 0.5, 0.4294], ["N", 0.1667, 0.8333, 0.4294], ["N", 0.0, 0.0, 0.4294], ["N", 0.1667, 0.3333, 0.4294], ["N", 0.3333, 0.6667, 0.4294], ["N", 0.3333, 0.1667, 0.4294], ["N", 0.5, 0.5, 0.4294], ["N", 0.6667, 0.8333, 0.4294], ["N", 0.5, 0.0, 0.4294], ["N", 0.6667, 0.3333, 0.4294], ["N", 0.8333, 0.6667, 0.4294], ["N", 0.8333, 0.1667, 0.4294], ["Ga", 0.0, 0.5, 0.3865], ["Ga", 0.1667, 0.8333, 0.3865], ["Ga", 0.0, 0.0, 0.3865], ["Ga", 0.1667, 0.3333, 0.3865], ["Ga", 0.3333, 0.6667, 0.3865], ["Ga", 0.3333, 0.1667, 0.3865], ["Ga", 0.5, 0.5, 0.3865], ["Ga", 0.6667, 0.8333, 0.3865], ["Ga", 0.5, 0.0, 0.3865], ["Ga", 0.6667, 0.3333, 0.3865], ["Ga", 0.8333, 0.6667, 0.3865], ["Ga", 0.8333, 0.1667, 0.3865], ["N", 0.1667, 0.6667, 0.3725], ["N", 0.3333, 1.0, 0.3725], ["N", 0.1667, 0.1667, 0.3725], ["N", 0.3333, 0.5, 0.3725], ["N", 0.5, 0.8333, 0.3725], ["N", 0.5, 0.3333, 0.3725], ["N", 0.6667, 0.6667, 0.3725], ["N", 0.8333, 1.0, 0.3725], ["N", 0.6667, 0.1667, 0.3725], ["N", 0.8333, 0.5, 0.3725], ["N", 0.0, 0.8333, 0.3725], ["N", 1.0, 0.3333, 0.3725], ["H", 0.3333, 1.0, 0.3502], ["H", 0.1667, 0.1667, 0.3502], ["H", 0.3333, 0.5, 0.3502], ["H", 0.5, 0.8333, 0.3502], ["H", 0.6667, 0.6667, 0.3502], ["H", 0.6667, 0.1667, 0.3502], ["H", 0.8333, 0.5, 0.3502], ["H", 0.0, 0.8333, 0.3502], ["H", 1.0, 0.3333, 0.3502], ["Ga", 0.9933, 0.4965, 0.9995], ["Ga", 0.1687, 0.8324, 0.9979], ["Ga", 0.9978, 0.0001, 0.9976], ["Ga", 0.1672, 0.3307, 0.001], ["Ga", 0.3218, 0.6592, 0.0013], ["Ga", 0.3337, 0.1671, 0.0015], ["Ga", 0.4982, 0.5033, 0.9994], ["Ga", 0.6552, 0.8271, 0.9996], ["Ga", 0.4967, 0.9965, 0.0021], ["Ga", 0.6641, 0.3359, 0.9982], ["Ga", 0.8345, 0.6776, 0.9966], ["Ga", 0.8328, 0.1654, 0.0069], ["N", 0.1577, 0.6622, 0.0143], ["N", 0.3326, 0.0003, 0.0144], ["N", 0.1643, 0.163, 0.0141], ["N", 0.3313, 0.4976, 0.0154], ["N", 0.4921, 0.8281, 0.0144], ["N", 0.5012, 0.3373, 0.014], ["N", 0.6655, 0.6676, 0.0133], ["N", 0.8247, 0.9939, 0.014], ["N", 0.6665, 0.1697, 0.0142], ["N", 0.8291, 0.5046, 0.0117], ["N", 0.0033, 0.8365, 0.0128], ["N", 0.0004, 0.332, 0.0148], ["Ga", 0.1654, 0.6667, 0.0566], ["Ga", 0.332, 0.9994, 0.0569], ["Ga", 0.166, 0.1656, 0.0566], ["Ga", 0.3337, 0.4998, 0.0572], ["Ga", 0.4991, 0.8321, 0.057], ["Ga", 0.5005, 0.3346, 0.0565], ["Ga", 0.6669, 0.6662, 0.0562], ["Ga", 0.8325, 0.9973, 0.0572], ["Ga", 0.6655, 0.1677, 0.0574], ["Ga", 0.8326, 0.5016, 0.0555], ["Ga", 0.0009, 0.8336, 0.0555], ["Ga", 0.0021, 0.3351, 0.0576], ["N", 0.0, 0.5, 0.0708], ["N", 0.1667, 0.8333, 0.0708], ["N", 0.0, 0.0, 0.0708], ["N", 0.1667, 0.3333, 0.0708], ["N", 0.3333, 0.6667, 0.0708], ["N", 0.3333, 0.1667, 0.0708], ["N", 0.5, 0.5, 0.0708], ["N", 0.6667, 0.8333, 0.0708], ["N", 0.5, 0.0, 0.0708], ["N", 0.6667, 0.3333, 0.0708], ["N", 0.8333, 0.6667, 0.0708], ["N", 0.8333, 0.1667, 0.0708], ["Ga", 0.0, 0.5, 0.1136], ["Ga", 0.1667, 0.8333, 0.1136], ["Ga", 0.0, 0.0, 0.1136], ["Ga", 0.1667, 0.3333, 0.1136], ["Ga", 0.3333, 0.6667, 0.1136], ["Ga", 0.3333, 0.1667, 0.1136], ["Ga", 0.5, 0.5, 0.1136], ["Ga", 0.6667, 0.8333, 0.1136], ["Ga", 0.5, 0.0, 0.1136], ["Ga", 0.6667, 0.3333, 0.1136], ["Ga", 0.8333, 0.6667, 0.1136], ["Ga", 0.8333, 0.1667, 0.1136], ["N", 0.1667, 0.6667, 0.1276], ["N", 0.3333, 1.0, 0.1276], ["N", 0.1667, 0.1667, 0.1276], ["N", 0.3333, 0.5, 0.1276], ["N", 0.5, 0.8333, 0.1276], ["N", 0.5, 0.3333, 0.1276], ["N", 0.6667, 0.6667, 0.1276], ["N", 0.8333, 1.0, 0.1276], ["N", 0.6667, 0.1667, 0.1276], ["N", 0.8333, 0.5, 0.1276], ["N", 0.0, 0.8333, 0.1276], ["N", 1.0, 0.3333, 0.1276], ["Ga", 0.1667, 0.6667, 0.1705], ["Ga", 0.3333, 1.0, 0.1705], ["Ga", 0.1667, 0.1667, 0.1705], ["Ga", 0.3333, 0.5, 0.1705], ["Ga", 0.5, 0.8333, 0.1705], ["Ga", 0.5, 0.3333, 0.1705], ["Ga", 0.6667, 0.6667, 0.1705], ["Ga", 0.8333, 1.0, 0.1705], ["Ga", 0.6667, 0.1667, 0.1705], ["Ga", 0.8333, 0.5, 0.1705], ["Ga", 0.0, 0.8333, 0.1705], ["Ga", 1.0, 0.3333, 0.1705], ["N", 0.0, 0.5, 0.1845], ["N", 0.1667, 0.8333, 0.1845], ["N", 0.0, 0.0, 0.1845], ["N", 0.1667, 0.3333, 0.1845], ["N", 0.3333, 0.6667, 0.1845], ["N", 0.3333, 0.1667, 0.1845], ["N", 0.5, 0.5, 0.1845], ["N", 0.6667, 0.8333, 0.1845], ["N", 0.5, 0.0, 0.1845], ["N", 0.6667, 0.3333, 0.1845], ["N", 0.8333, 0.6667, 0.1845], ["N", 0.8333, 0.1667, 0.1845], ["Ga", 0.0, 0.5, 0.2273], ["Ga", 0.1667, 0.8333, 0.2273], ["Ga", 0.0, 0.0, 0.2273], ["Ga", 0.1667, 0.3333, 0.2273], ["Ga", 0.3333, 0.6667, 0.2273], ["Ga", 0.3333, 0.1667, 0.2273], ["Ga", 0.5, 0.5, 0.2273], ["Ga", 0.6667, 0.8333, 0.2273], ["Ga", 0.5, 0.0, 0.2273], ["Ga", 0.6667, 0.3333, 0.2273], ["Ga", 0.8333, 0.6667, 0.2273], ["Ga", 0.8333, 0.1667, 0.2273], ["N", 0.1667, 0.6667, 0.2413], ["N", 0.3333, 1.0, 0.2413], ["N", 0.1667, 0.1667, 0.2413], ["N", 0.3333, 0.5, 0.2413], ["N", 0.5, 0.8333, 0.2413], ["N", 0.5, 0.3333, 0.2413], ["N", 0.6667, 0.6667, 0.2413], ["N", 0.8333, 1.0, 0.2413], ["N", 0.6667, 0.1667, 0.2413], ["N", 0.8333, 0.5, 0.2413], ["N", 0.0, 0.8333, 0.2413], ["N", 1.0, 0.3333, 0.2413], ["H", 0.3333, 1.0, 0.2636], ["H", 0.1667, 0.1667, 0.2636], ["H", 0.3333, 0.5, 0.2636], ["H", 0.5, 0.8333, 0.2636], ["H", 0.6667, 0.6667, 0.2636], ["H", 0.6667, 0.1667, 0.2636], ["H", 0.8333, 0.5, 0.2636], ["H", 0.0, 0.8333, 0.2636], ["H", 1.0, 0.3333, 0.2636], ["O", 0.6981, 0.2871, 0.8125], ["Al", 0.1953, 0.7299, 0.6716], ["Al", 0.4895, 0.5841, 0.7528], ["O", 0.3384, 0.7238, 0.6533], ["Al", 0.2857, 0.6705, 0.7305], ["Al", 0.5979, 0.9664, 0.9334], ["O", 0.0526, 0.3893, 0.7146], ["O", 0.2896, 0.739, 0.7672], ["O", 0.0333, 0.0945, 0.8042], ["Al", 0.338, 0.3364, 0.9466], ["Zr", 0.2303, 0.2083, 0.8249], ["O", 0.4006, 0.9828, 0.7964], ["O", 0.8404, 0.7363, 0.9584], ["O", 0.7286, 0.3147, 0.6536], ["O", 0.6466, 0.307, 0.9575], ["O", 0.0054, 0.1435, 0.703], ["O", 0.0872, 0.8619, 0.9127], ["O", 0.4976, 0.4848, 0.6573], ["O", 0.4739, 0.5063, 0.9588], ["Al", 0.1017, 0.65, 0.8484], ["Al", 0.4886, 0.1457, 0.9441], ["O", 0.2756, 0.1079, 0.8599], ["Al", 0.6278, 0.7723, 0.81], ["Al", 0.9979, 0.8646, 0.6715], ["O", 0.4516, 0.8115, 0.92], ["O", 0.799, 0.2543, 0.7019], ["O", 0.0334, 0.4799, 0.7819], ["O", 0.6769, 0.3334, 0.8831], ["Zr", 0.7024, 0.1171, 0.8285], ["O", 0.5944, 0.9175, 0.8106], ["Zr", 0.1668, 0.0629, 0.897], ["O", 0.79, 0.4891, 0.778], ["O", 0.223, 0.8043, 0.8684], ["O", 0.8326, 0.8212, 0.9076], ["Al", 0.6113, 0.5915, 0.85], ["O", 0.2683, 0.3781, 0.8558], ["Al", 0.0387, 0.2518, 0.7898], ["O", 0.5053, 0.0642, 0.8532], ["O", 0.6265, 0.8125, 0.9579], ["O", 0.9681, 0.4412, 0.9611], ["Al", 0.3243, 0.0565, 0.687], ["O", 0.6355, 0.7932, 0.6562], ["O", 0.8635, 0.1608, 0.652], ["Zr", 0.7886, 0.6322, 0.7525], ["Al", 0.9124, 0.7306, 0.9236], ["O", 0.2084, 0.8312, 0.9596], ["O", 0.6956, 0.7859, 0.8476], ["Al", 0.5998, 0.3797, 0.7941], ["O", 0.2237, 0.6123, 0.8277], ["O", 0.3137, 0.5277, 0.7425], ["O", 0.6412, 0.0024, 0.6972], ["O", 0.8149, 0.2614, 0.7539], ["O", 0.483, 0.6041, 0.8228], ["O", 0.7779, 0.7712, 0.7946], ["O", 0.3224, 0.5117, 0.9163], ["Zr", 0.0476, 0.0126, 0.7326], ["Al", 0.3577, 0.1134, 0.7786], ["O", 0.3662, 0.1961, 0.9612], ["Al", 0.3015, 0.5063, 0.8277], ["O", 0.539, 0.7507, 0.7702], ["O", 0.0387, 0.5466, 0.6568], ["O", 0.5294, 0.5311, 0.8829], ["O", 0.2286, 0.0844, 0.7522], ["Al", 0.7681, 0.4718, 0.8549], ["Al", 0.9166, 0.2106, 0.729], ["O", 0.8409, 0.6969, 0.6532], ["O", 0.0734, 0.2384, 0.7528], ["O", 0.8369, 0.0206, 0.7425], ["Al", 0.5417, 0.1533, 0.8859], ["Zr", 0.125, 0.4568, 0.9344], ["O", 0.2067, 0.0192, 0.8075], ["O", 0.5741, 0.5039, 0.7687], ["O", 0.1829, 0.3267, 0.9608], ["Al", 0.0109, 0.1553, 0.6658], ["O", 0.8661, 0.5588, 0.9199], ["Al", 0.7104, 0.1547, 0.6693], ["O", 0.3052, 0.3324, 0.7063], ["Al", 0.8819, 0.1377, 0.897], ["Al", 0.8372, 0.8069, 0.8687], ["O", 0.1742, 0.3029, 0.653], ["Al", 0.3601, 0.4233, 0.8886], ["Zr", 0.6175, 0.1724, 0.7329], ["O", 0.6285, 0.6698, 0.7249], ["O", 0.9401, 0.5066, 0.8524], ["Zr", 0.6487, 0.8821, 0.7305], ["O", 0.5126, 0.0135, 0.9623], ["O", 1.0, 0.0026, 0.6503], ["O", 0.8663, 0.8302, 0.6995], ["O", 0.3828, 0.0667, 0.9106], ["O", 0.7843, 0.1204, 0.866], ["O", 0.0254, 0.1135, 0.8921], ["O", 0.1408, 0.9804, 0.6969], ["Al", 0.4449, 0.6563, 0.9397], ["O", 0.8868, 0.2285, 0.806], ["O", 0.2085, 0.3651, 0.8034], ["Zr", 0.3034, 0.9551, 0.8367], ["O", 0.1065, 0.7508, 0.815], ["O", 0.3331, 0.903, 0.6844], ["O", 0.4851, 0.1641, 0.7038], ["O", 0.8294, 0.5498, 0.7159], ["O", 0.7713, 0.015, 0.9243], ["O", 0.1454, 0.6514, 0.7075], ["Zr", 0.7962, 0.3665, 0.9231], ["Al", 0.812, 0.8902, 0.9415], ["O", 0.7912, 0.6332, 0.8669], ["O", 0.5566, 0.9827, 0.7513], ["Zr", 0.9403, 0.4703, 0.6961], ["O", 0.561, 0.0146, 0.6498], ["O", 0.3083, 0.2715, 0.9106], ["O", 0.1148, 0.8159, 0.6524], ["O", 0.4055, 0.2621, 0.8042], ["O", 0.5345, 0.2307, 0.7647], ["O", 0.2998, 0.6254, 0.9622], ["O", 0.6388, 0.4681, 0.8297], ["O", 0.3358, 0.1749, 0.6567], ["Zr", 0.985, 0.8851, 0.8055], ["Al", 0.8527, 0.3637, 0.7868], ["O", 0.9637, 0.0141, 0.9599], ["Al", 0.4648, 0.875, 0.7809], ["Al", 0.1925, 0.3634, 0.7265], ["Al", 0.3388, 0.332, 0.6702], ["O", 0.1419, 0.6146, 0.9117], ["O", 0.9449, 0.3089, 0.9124], ["Zr", 0.2532, 0.813, 0.9185], ["Zr", 0.6843, 0.6746, 0.6793], ["Al", 0.1544, 0.6426, 0.7931], ["O", 0.9713, 0.8285, 0.7585], ["Al", 0.4764, 0.8727, 0.6771], ["O", 0.995, 0.9022, 0.8496], ["O", 0.6263, 0.1349, 0.9174], ["O", 0.4412, 0.7598, 0.7097]]}, "definitions": "The barrier for holes is the channel's valence edge less the insulator's, and that for electrons is the insulator's conduction edge less the channel's. By our own rule, the glass's valence edge passes over one filled level for every 20 anions, which in oxides usually puts it 0.2 to 0.7 eV under the highest, and with nitrogen can put it further. Its conduction edge passes over up to as many empty levels that are spread over fewer than ten atoms.", "notes_on_the_results": {"known_limit": "Against 12 measured cases on GaN and SiC, ten of this method's conduction edges were within about 0.8 eV, as often high as low. MgO's was about 3 eV too low, and that of an oxide of Al and Ti 1.5 eV too high. So a change in the barrier for electrons between insulators was no better than predicting none. "}, "run_times": ["r²SCAN and HSE06 on the channel's crystal (4 atoms): 11 s on 16 vCPUs (Intel Xeon).", "melt, quench and vibrations of the glass with PET-MAD, 6 runs (114 atoms): 2,028 to 2,134 s each on 4 vCPUs (AMD EPYC).", "r²SCAN relaxation of the glass in the DFT code, 6 runs (114 atoms): 77 to 222 s each on 16 vCPUs (AMD EPYC, Intel Xeon).", "levels of the glass in the DFT code, once with HSE06 and twice with dielectric-dependent PBE0, 6 runs (114 atoms): 200 to 488 s each on 16 vCPUs (AMD EPYC, Intel Xeon).", "melt and quench of the insulator on the channel with PET-MAD, 10 runs (299 atoms): 721 to 2,574 s each on 16 vCPUs (AMD EPYC, Intel Xeon).", "r²SCAN relaxation of the stack in the DFT code, 10 runs (389 atoms): 317 to 561 s each on 16 vCPUs (AMD EPYC, Intel Xeon)."]}